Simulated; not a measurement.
{"material": "amorphous Si₇₈C₂₂ at 2.201 g/cm³", "family": "covalent amorphous films", "design": {"base": "Si", "second": "C", "second_percent": 22, "third": null, "third_percent": 0, "fourth": null, "fourth_percent": 0, "packing": 91}, "nominal_atomic_percent": {"C": 22.0, "Si": 78.0}, "method": "One cell of this glass, which learned potentials quenched from the melt and DFT then relaxed. One cell's values scatter about the glass's. Springs hindered gas molecules from forming while it was hot, and where there is Si they also hinder any O from bonding to C or H. The density is an input. So fast a quench leaves far more dangling bonds than a real film has, and the composition may really crystallise or unmix. VASP then calculated the cells in r²SCAN+rVV10 at one k-point, without spin. A cell counts as relaxed if no force is over 0.15 eV/Å. A learned potential proposes how the ions follow a strain or a field, and directions in which it slides are pinned. That can leave one cell's modulus a fifth too high. The moduli are Voigt's averages, an upper bound. Neighbours are counted within 0.4 Å of the sum of their covalent radii but not across four-membered rings, and their means are over the atoms other than hydrogen. The mean bond length averages each kind of bond's median, and leaves out bonds to hydrogen. The formation energy is from the elements' crystals and molecules, whose runs had their own cutoff and k-meshes, with no correction. The electrons' responses are plain r²SCAN's. The spectrum is of independent electrons on a finer mesh, with the empty bands raised by HSE06's shift. The index is at 633 nm, from ε∞ in a finite field, with that spectrum's dispersion. A defect's absorption can pull a cell's index below √ε∞.", "check_against_measurements": {"summary": "Against measurements on deposited films, at their measured densities, this method's mean error, and its root-mean-square error in a change, were: Young's modulus 15% high and 31% (9 cases, and 4 with no value); index 31% high and 76% (10 cases, and 7 with no value); dielectric constant κ 4% low and 23% (13 cases, and 1 with no value). Over amorphous materials of all sorts, they were 1% high and 2% for 50 bond lengths, and 1% high and 13% for 53 coordination numbers. The index did no better than predicting no change. No formation energy or thermal conductivity was compared.", "properties": {"Young's modulus": {"bar": "missed, with an error in a change of 31%, against a bar of 22% and 143% for predicting no change", "least_change_taken_as_resolved": "37%"}, "dielectric constant κ": {"bar": "missed, with an error in a change of 23%, against a bar of 15% and 40% for predicting no change", "least_change_taken_as_resolved": "27%"}, "mean bond length": {"bar": "missed, with an error in a change of 2.7% among films, against a bar of 2% and 22% for predicting no change", "least_change_taken_as_resolved": "4%"}, "mean coordination number": {"bar": "missed, with an error in a change of 13% (15% among films), against a bar of 10% and 69% for predicting no change", "least_change_taken_as_resolved": "17%"}}, "failed": {"refractive index": "an error in a change of 76%, against a bar of 3.5% and 18% for predicting no change"}}, "atoms_in_the_cell": {"C": 22, "Si": 78}, "density_g_per_cm3": 2.201, "youngs_modulus_gpa": 126.578, "mean_coordination": 3.96, "mean_bond_length_angstrom": 2.204, "formation_energy_ev_per_atom": 0.29, "pressure_gpa": -6.432, "bulk_modulus_gpa": 64.687, "shear_modulus_gpa": 53.915, "hse06_gap_between_levels_at_gamma_ev": 0.307, "failures": ["It gave no response to a field. Its gap in r²SCAN is under 0.25 eV, which is too narrow for a finite field."], "structure_from_the_learned_potential": {"cubic_cell_side_angstrom": 12.281, "positions_angstrom": {"C": [[5.934, 11.095, 2.578], [1.569, 10.712, 12.19], [0.236, 7.83, 11.709], [4.941, 8.783, 0.605], [3.37, 9.222, 3.275], [7.742, 9.606, 0.77], [9.316, 7.272, 1.972], [1.313, 0.547, 9.913], [5.076, 6.087, 5.119], [10.756, 10.07, 1.097], [8.037, 7.153, 5.021], [7.017, 4.922, 2.874], [9.223, 4.276, 0.803], [8.785, 9.941, 3.582], [9.49, 8.498, 10.998], [8.826, 0.072, 1.767], [6.446, 7.992, 2.906], [11.35, 0.408, 11.776], [7.113, 6.554, 0.197], [11.371, 7.518, 8.67], [12.111, 10.133, 9.879], [8.502, 11.651, 11.033]], "Si": [[9.011, 10.139, 9.866], [10.933, 11.166, 8.8], [0.396, 3.842, 11.896], [5.799, 11.834, 4.322], [11.305, 8.398, 10.299], [8.343, 8.139, 3.42], [7.867, 10.708, 5.105], [10.382, 4.135, 2.403], [5.434, 5.643, 12.228], [0.519, 7.842, 2.982], [4.019, 2.806, 5.938], [3.073, 0.402, 9.51], [11.035, 6.443, 2.243], [10.823, 1.076, 10.03], [3.828, 2.356, 10.785], [3.008, 10.523, 10.705], [8.584, 1.392, 10.443], [3.693, 7.394, 0.344], [2.554, 3.659, 4.236], [12.055, 6.163, 0.193], [6.081, 7.822, 9.636], [3.961, 2.664, 2.512], [9.074, 5.209, 9.804], [6.621, 8.117, 1.046], [6.557, 6.409, 4.013], [4.558, 6.516, 8.26], [10.424, 4.69, 11.644], [7.498, 4.125, 6.942], [7.347, 3.091, 3.517], [10.327, 4.163, 4.834], [4.905, 7.675, 6.168], [0.408, 11.588, 10.96], [10.043, 0.404, 3.194], [7.195, 8.554, 6.105], [8.015, 7.039, 10.847], [5.423, 1.933, 4.223], [5.06, 9.405, 2.462], [7.552, 1.49, 1.681], [9.426, 8.801, 0.595], [2.271, 6.117, 9.107], [5.147, 9.535, 11.166], [7.901, 8.58, 8.348], [0.095, 10.363, 4.645], [7.791, 10.772, 2.22], [2.776, 7.5, 2.587], [1.932, 12.085, 1.176], [10.59, 10.428, 3.046], [8.639, 2.632, 5.466], [9.765, 6.845, 8.161], [5.771, 0.062, 1.119], [2.241, 10.897, 3.38], [1.96, 7.679, 10.908], [1.014, 8.352, 5.425], [11.438, 11.857, 6.452], [8.183, 5.706, 1.469], [9.899, 11.737, 0.255], [0.706, 7.614, 7.842], [0.508, 1.968, 9.079], [9.038, 5.892, 6.072], [0.208, 1.502, 0.635], [2.985, 0.85, 6.959], [0.648, 1.434, 6.694], [5.219, 4.689, 2.122], [3.62, 11.462, 5.294], [9.346, 0.316, 5.485], [5.241, 4.825, 6.58], [1.863, 3.784, 10.021], [7.582, 3.423, 9.244], [0.283, 9.334, 0.694], [5.945, 3.65, 10.977], [8.007, 2.922, 12.254], [0.271, 2.99, 4.783], [3.75, 1.213, 0.653], [11.569, 2.14, 2.727], [6.979, 10.907, 11.854], [1.495, 9.439, 9.242], [3.281, 9.098, 5.203], [3.776, 5.687, 3.783]]}}, "structure_relaxed_by_dft": {"cubic_cell_side_angstrom": 12.281, "positions_angstrom": {"C": [[5.935, 11.1, 2.592], [1.587, 10.705, 12.183], [0.253, 7.843, 11.69], [4.939, 8.79, 0.61], [3.367, 9.213, 3.273], [7.736, 9.611, 0.773], [9.309, 7.282, 1.958], [1.323, 0.553, 9.906], [5.059, 6.086, 5.114], [10.754, 10.07, 1.094], [8.037, 7.15, 5.01], [7.01, 4.916, 2.874], [9.213, 4.287, 0.794], [8.799, 9.94, 3.594], [9.478, 8.506, 10.987], [8.829, 0.077, 1.779], [6.44, 7.994, 2.918], [11.362, 0.404, 11.782], [7.095, 6.559, 0.201], [11.367, 7.504, 8.674], [12.101, 10.128, 9.861], [8.499, 11.668, 11.033]], "Si": [[9.008, 10.151, 9.852], [10.925, 11.167, 8.776], [0.378, 3.822, 11.928], [5.791, 11.824, 4.345], [11.303, 8.407, 10.315], [8.335, 8.141, 3.413], [7.864, 10.713, 5.114], [10.378, 4.143, 2.412], [5.413, 5.643, 12.239], [0.518, 7.864, 2.958], [4.023, 2.806, 5.938], [3.122, 0.381, 9.52], [11.044, 6.461, 2.233], [10.841, 1.095, 10.039], [3.826, 2.345, 10.799], [3.005, 10.476, 10.716], [8.602, 1.413, 10.458], [3.699, 7.388, 0.332], [2.557, 3.645, 4.229], [12.052, 6.177, 0.172], [6.088, 7.845, 9.62], [3.991, 2.635, 2.522], [9.063, 5.214, 9.812], [6.613, 8.122, 1.057], [6.547, 6.406, 4.012], [4.58, 6.52, 8.246], [10.436, 4.708, 11.634], [7.502, 4.13, 6.913], [7.354, 3.085, 3.53], [10.3, 4.158, 4.84], [4.894, 7.69, 6.158], [0.412, 11.566, 10.961], [10.061, 0.396, 3.21], [7.186, 8.552, 6.093], [7.995, 7.044, 10.855], [5.454, 1.929, 4.245], [5.07, 9.404, 2.482], [7.557, 1.491, 1.702], [9.417, 8.804, 0.591], [2.299, 6.106, 9.126], [5.165, 9.54, 11.169], [7.897, 8.61, 8.329], [0.102, 10.354, 4.648], [7.796, 10.762, 2.23], [2.765, 7.485, 2.575], [1.952, 12.079, 1.177], [10.607, 10.425, 3.039], [8.63, 2.614, 5.473], [9.734, 6.851, 8.148], [5.784, 0.07, 1.135], [2.248, 10.898, 3.369], [1.987, 7.707, 10.894], [1.002, 8.338, 5.421], [11.421, 11.866, 6.454], [8.167, 5.717, 1.47], [9.899, 11.739, 0.265], [0.729, 7.583, 7.835], [0.494, 1.991, 9.071], [9.027, 5.894, 6.065], [0.222, 1.472, 0.67], [2.986, 0.831, 6.957], [0.642, 1.442, 6.692], [5.212, 4.672, 2.12], [3.607, 11.459, 5.298], [9.337, 0.315, 5.482], [5.25, 4.815, 6.573], [1.859, 3.771, 10.044], [7.574, 3.418, 9.213], [0.288, 9.324, 0.702], [5.963, 3.662, 10.989], [8.001, 2.932, 0.004], [0.265, 3.009, 4.787], [3.764, 1.196, 0.669], [11.571, 2.142, 2.737], [6.975, 10.916, 11.864], [1.49, 9.485, 9.161], [3.269, 9.095, 5.206], [3.769, 5.682, 3.764]]}}, "run_times": ["melt and quenches on learned NEPs in LAMMPS, and an anneal on PET-MAD-S 1.6, 6 runs (100 atoms): 3,444 to 4,108 s each on 4 vCPUs (AMD EPYC).", "r²SCAN+rVV10 relaxation in VASP, 6 runs (100 atoms): 318 to 790 s each on 16 vCPUs (AMD EPYC, Intel Xeon).", "r²SCAN response to a field in VASP (100 atoms): 2,211 s on 16 vCPUs (AMD EPYC).", "r²SCAN+rVV10 force constants in VASP (100 atoms): 563 s on 16 vCPUs (Intel Xeon).", "r²SCAN+rVV10 elastic constants in VASP, 6 runs (100 atoms): 780 to 1,849 s each on 16 vCPUs (AMD EPYC, Intel Xeon).", "HSE06 levels in VASP, 4 runs (100 atoms): 74 to 970 s each on 16 vCPUs (AMD EPYC, Intel Xeon).", "r²SCAN optical spectrum in VASP, 4 runs (100 atoms): 454 to 758 s each on 16 vCPUs (AMD EPYC).", "r²SCAN response to a field in VASP, with no result, 3 runs: 52 to 87 s each on 16 vCPUs (AMD EPYC)."]}